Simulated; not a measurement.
{"formula": "Zr3VRu4", "space_group": "P4/mmm", "property": "altermagnetism and spin splitting", "method": {"name": "r²SCAN", "program": "dft", "known_error": "Its classing of a given order agreed with a second analysis for all 137 antiferromagnets in our tests, so it is as sure as the calculated order and structure."}, "notes": ["In the calculated order, spins are opposed in half of the V–V pairs at 3.21 Å and in all at 4.54 Å. The real crystal's pattern can be another.", "The remaining notes are on the crystal's structure and ground state.", "r²SCAN can give a metal moments that are too large, or that the real one lacks, and can choose the wrong order."], "structure": {"cell": {"a": 3.214, "c": 12.686}, "sites": [["Zr", "1a", 0, 0, 0], ["Zr", "2g", 0, 0, 0.2602], ["V", "1b", 0, 0, 0.5], ["Ru", "2h", 0.5, 0.5, 0.1291], ["Ru", "2h", 0.5, 0.5, 0.3884]], "relaxed_in": "r²SCAN", "starting_structure": "a calculated one from the Alexandria database"}, "values": {"is_altermagnet": false, "largest_spin_moment_within_a_sphere_μB": 1.1}, "ground_state": {"method": "r²SCAN", "program": "dft", "energy_above_hull_meV_per_atom": 63, "magnetic_order": "antiferromagnetic"}, "notes_on_the_results": {"notes": ["It isn't an altermagnet, since a translation takes one spin's atoms to the other's, which makes the two spins' bands the same at every k-point. None of the orders that were searched is one."]}}